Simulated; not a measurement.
{"formula": "Tl4VCl7", "space_group": "C2/m", "property": "relaxed structure and formation energy", "method": {"name": "r²SCAN+U+rVV10 (U = 1 eV on V)", "program": "our DFT code", "known_error": "On oxides and halides with a U in our tests, it missed measured formation enthalpies by 0.03 eV per atom and volumes by 2% on average. Its competing phases and elements may have used any of our builds. Put on one zero, their energies agreed within 0.13 meV per atom in nine of ten, but about one magnetic run in fifty ended in another state."}, "notes": ["A learned potential took the relaxation's first steps, and DFT finished it. No distortion of lower symmetry was looked for, except any that an order of spins or orbitals brings, so the crystal may be unstable against one.", "The values with spin–orbit coupling rest on a further run, with no atom moved and the spins started along c. All the others leave it out. In our tests on six compounds, our DFT code and VASP differed by 0.01 eV per atom on average in the coupling's effect on the formation energy.", "The hull is built from a list of measured and predicted phases of these elements, in the same method. Most of those were relaxed by a learned potential and then loosely by DFT, which in a few left the potential's cell as it was.", "The energies of the metals with a U, and of O₂, F₂ and Cl₂, each have a shift that is fitted to measured formation enthalpies.", "A label such as Tl1 counts that element's sites, in the structure's order.", "The formation energy is relative to hcp Tl, V's fitted energy and Cl₂'s fitted energy.", "Our list of phases has no other structure of this formula, so none was compared.", "Its gap is called direct or indirect in the zone of the magnetic cell, which is twice as large as the crystal's primitive cell and folds its bands.", "In our tests on five chlorides and bromides, the gap in r²SCAN with a U was up to 1.5 eV too narrow.", "r²SCAN+U+rVV10 can choose the wrong magnetic order, or give one to a crystal that really has none."], "caution": "Some of these results are doubtful; see the notes after them.", "structure": {"cell": {"a": 19.979, "b": 4.918, "c": 7.179, "beta": 104.04}, "sites": [["Tl", "4i", 0.3169, 0, 0.7627], ["Tl", "4i", 0.4212, 0, 0.3567], ["V", "2a", 0, 0, 0], ["Cl", "2b", 0, 0.5, 0], ["Cl", "4i", 0.061, 0, 0.3258], ["Cl", "4i", 0.1073, 0, 0.9138], ["Cl", "4i", 0.2752, 0, 0.3134]], "relaxed_in": "r²SCAN+U+rVV10 (U = 1 eV on V)", "before_relaxation": {"source": "a calculated one from the Alexandria database", "space_group": "C2/m", "cell": {"a": 21.247, "b": 4.809, "c": 7.703, "beta": 106.11}, "sites": [["Tl", "4i", 0.3146, 0, 0.7444], ["Tl", "4i", 0.4207, 0, 0.3463], ["V", "2a", 0, 0, 0], ["Cl", "2b", 0, 0.5, 0], ["Cl", "4i", 0.0566, 0, 0.3142], ["Cl", "4i", 0.1032, 0, 0.9312], ["Cl", "4i", 0.2815, 0, 0.3259]]}}, "values": {"formation_energy_eV_per_atom": -1.254, "energy_above_hull_meV_per_atom": 40, "band_gap_eV": 1.14, "gap_is_direct": true, "least_direct_gap_eV": 1.14, "density_g_per_cm3": 5.42, "volume_Å3_per_atom": 28.51, "magnetic_order": "antiferromagnetic", "kind_of_order_is_decided_in_this_method": true, "net_moment_μB_per_formula_unit": 0.0, "formation_energy_with_spin_orbit_eV_per_atom": -1.196, "band_gap_with_spin_orbit_eV": 1.14, "dimensions_of_bonding": 3, "is_polar": false, "nearest_neighbours_Å": {"V–Cl": 2.36, "Tl–Cl": 2.86}, "neighbours": {"Tl1": "8 Cl at 3.04 to 3.64 Å [1 more Cl at 4.23 Å]", "Tl2": "6 Cl at 2.86 to 3.32 Å and 1 Tl at 3.32 Å [2 more Cl at 3.77 Å]", "V": "6 Cl (2 at 2.36, 2 at 2.37 and 2 at 2.46 Å) [VCl₆ octahedron]", "Cl1": "2 V at 2.46 Å (180° apart) and 4 Tl (2 at 3.32 and 2 at 3.64 Å)", "Cl2 and Cl3": "1 V at 2.36 to 2.37 Å and 4 Tl at 3.10 to 3.63 Å", "Cl4": "4 Tl (1 at 2.86, 2 at 3.04 and 1 at 3.13 Å)"}, "lowest_mixture_of_other_formulas": [{"formula": "Tl3V2Cl9", "space_group": "P6_3/mmc", "share_of_atoms": 0.583, "formation_energy_eV_per_atom": -1.391, "structure_is_by_analogy": true}, {"formula": "TlCl", "space_group": "Pm-3m", "share_of_atoms": 0.417, "formation_energy_eV_per_atom": -1.158, "structure_is_from": "the Materials Project"}], "energy_above_that_mixture_meV_per_atom": 40}, "notes_on_the_results": {"notes": ["Through its 8 Cl, Tl1 shares faces with 4 Tl and 2 V, edges with 2 Tl, and corners with 8 Tl. Through its 6 Cl, Tl2 shares faces with 2 Tl, edges with 2 Tl and 2 V, and corners with 8 Tl (Tl–Cl–Tl 104 to 180°) and 2 V. Through its 6 Cl, V shares faces with 4 Tl, edges with 4 Tl, and corners with 4 Tl and 2 V (V–Cl–V 180°).", "Occupations of the d shells' natural orbitals, out of 1 for each spin, with U = 1 eV on V: V, majority 0.99 × 2, 0.35, 0.21, 0.16 and minority 0.26, 0.18, 0.10, 0.07, 0.06.", "The electrons with a U may settle in several states, and this is the lowest that a search found in this cell."]}, "run_times": {"relaxation_and_ground_state": ["The learned potential PET-OMat, first guess at the structure, which DFT may not use (12 atoms): 10 s on 4 vCPUs (AMD EPYC).", "Our DFT code, r²SCAN+U+rVV10 single point, 3 runs (12 atoms): from 11 s to 27 s (both of those: 30 k-points, spin-polarised) on 4 vCPUs, summing to 53 s.", "Our DFT code, r²SCAN+U+rVV10 single point, 19 runs (spin-polarised): from 5 s (12 atoms, 72 k-points, light settings) to 44 s (24 atoms, 50 k-points, light settings) on 16 vCPUs, summing to 4.1 min.", "Our DFT code, r²SCAN+U+rVV10 search for the lowest filling of the orbitals (12 atoms, 9 k-points, spin-polarised, light settings): 3.6 min on 4 vCPUs (Intel Xeon).", "Our DFT code, r²SCAN+U+rVV10 search for the lowest filling of the orbitals (24 atoms, 6 k-points, spin-polarised, light settings): 8 s on 16 vCPUs (AMD EPYC).", "Our DFT code, r²SCAN+U+rVV10 relaxation, 4 runs (spin-polarised): from 11 s (12 atoms, 72 k-points, 2 steps) to 52 s (24 atoms, 60 k-points, 3 steps) on 16 vCPUs, summing to 2.1 min.", "Our DFT code, r²SCAN+U+rVV10 single point with band energies, 3 runs (24 atoms, spin-polarised): from 11 s (12 k-points, bands at 12 k-points) to 96 s (60 k-points, bands at 61 k-points) on 16 vCPUs, summing to 3.1 min.", "Our DFT code, r²SCAN+U+rVV10+SOC single point with band energies (24 atoms, 12 k-points, bands at 12 k-points): 74 s on 16 vCPUs (Intel Xeon).", "Together these used 3.1 vCPU-hours."]}}